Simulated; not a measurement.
{"what": "Modifying a surface, as before an etch: added I, on bare Al(111)", "coverage": "6 I atoms in the cell, which is 7.3 per nm², or 1/2 for each (1×1) cell of the unreconstructed face", "series": "The coverage changes, through 1, 3, 4, 6 and 9 in the cell.", "method": "Plane-wave PAW DFT in our DFT code, with a smooth cutoff centred on 570 eV, a shifted 4×4 mesh, a dipole correction, and Gaussian smearing of 0.2 eV, extrapolated to zero. Slabs and gases were relaxed in r²SCAN+rVV10. RPBE and rev-vdW-DF2 are single points on the r²SCAN+rVV10 structures and lattice, and of those only rev-vdW-DF2 has dispersion. The cell keeps the untreated lattice, so a modified layer can be strained. Energies have no zero-point, thermal or spin–orbit terms, and none is a barrier. Each slab's energy had a search for lower electronic states, spin-polarised ones included. Each gas is the lowest of a few shapes, in each functional's own lowest spin, which needn't be the measured ground state.", "starting_surface": "Al₆₀, over 82.7 Å². The slab was cut from the bulk crystal, with 5 atomic layers. The lowest 2 are held at the bulk's places.", "search": "Basin hopping with short anneals, on the learned potentials PET-MAD-XS and PET-MAD-S (1.6), which have no spin, tried 8,896 structures, with the added atoms on the surface, in its bonds and beneath it. From the lowest, 200 more were tried on another learned potential. In at least one round the lowest there didn't count, as part of its layer had come off or stood too high. The lowest structures at a lower coverage (repeated at other sites), at a neighbouring coverage (after a further search) and with other added elements were also tried here, first on a learned potential. The surface's own atoms could move, but none was added or lost. A structure didn't count if a molecule had come off, if two like added atoms had bonded, if one lay among the held atoms, or if it stood over 6 Å above the starting top. DFT calculated 20 of them and relaxed 10, with PET-MAD-S choosing the optimiser's steps. DFT ranked them without spin, apart from the few that had a search for lower states. The lowest in this cell needn't be the real surface's form, nor one that it can reach.", "known_errors": "This kind's check against measurements passed for structures, and missed for energies and levels. In r²SCAN+rVV10, 25 bond lengths of adatoms on metals, Si and Ge were off by a mean 1.3% (0.03 Å), and the commonest site was right in all 30 layers, though for I on Ni(100) the lowest structure was a rebuilt one, and not the measured overlayer. It overbound H, O, Cl and I on metals by a mean 12% of the bond to the free atom (0.41 eV in 14 cases, against a mark of 8%), and by 28% in the four with a halogen. On those 14, rev-vdW-DF2 erred by 12% and RPBE by 5%. They take the lowest calculated coverage, which can be below the measured one. In r²SCAN+rVV10, eight changes of a work function, ionisation energy or electron affinity were off by a mean 38% (0.51 eV, against a mark of 25%), and 11 of 12 measured signs were right. The largest error was 87% (2.6 eV), for O on diamond, where the search found a rebuilt layer that the real surface needn't have. Against nine measured enthalpies of reactions among main-group gases, the bare electronic energies were off by a mean 2% (0.16 eV) in r²SCAN+rVV10, 8% in RPBE, 5% in rev-vdW-DF2 and 2% in HSE06. Against four of tungsten's fluorides, which also lack spin–orbit coupling, r²SCAN+rVV10 overbound by a mean 7% (0.9 eV). Removal energies haven't been checked against measurements, and aren't etch rates. They can jump by several eV between coverages, with how well the hole heals. Of about 1,600 whose remaining atoms another calculation also reached, a fifth were over 10% lower with the rest in its lowest known form. RPBE's removal energies can be far below the others'. In one test each on Si, TiN and HfO₂, relaxing the slabs in RPBE at its own volume raised them by 1, 5 and 19% (up to 0.65 eV), which closed under a fifth of that difference. A second search, twice as hard and from another seed, ended over 0.05 eV a cell above or below the first in 3 of 78 plain overlayers, and in 33 of 76 rebuilt layers. Those 33 differed by a median 3% of the mean reaction energy (0.04 eV), and four by over 10%. On the same structures and one k-point, VASP differed from our DFT code by a mean 0.7% in both 173 reaction energies (0.01 eV) and 100 removal energies (0.03 eV). Lower structures can still have been missed. A rebuilt layer's shift of levels depends on the structure that its search ended in, which all the methods share. In 76 such layers a second search moved it by a mean 22% (0.24 eV) in r²SCAN+rVV10, and by up to 2 eV, with a change of sign. It moved 78 plain overlayers' shifts by a mean 4%, and seven of those by 0.05 to 0.5 eV.", "lowest_structure_in_r²SCAN+rVV10": "Back bonds broken in the cell: 9. Added atoms that lie beneath a neighbour: 2. Atoms other than H, N, O, S and halogens that lie over 1.2 Å from the starting places that they best match: 1 Al (up to 6.3 Å; 1 lifted by over 1.5 Å, and at most 4.4).", "reaction_energies_eV (negative is downhill)": [{"reaction": "1/2 I₂(g) → I(surface)", "mean_from_the_starting_surface": {"r²SCAN+rVV10": -1.39, "RPBE": -0.96, "rev-vdW-DF2": -1.32}, "methods_on_its_sign": "they agree", "mean_from_4_to_6_in_the_cell": {"r²SCAN+rVV10": -1.26, "RPBE": -0.93, "rev-vdW-DF2": -1.18}}, {"reaction": "I(g) → I(surface)", "mean_from_the_starting_surface": {"r²SCAN+rVV10": -2.44, "RPBE": -1.95, "rev-vdW-DF2": -2.43}, "methods_on_its_sign": "they agree"}, {"reaction": "HI(g) → I(surface) + 1/2 H₂(g)", "mean_from_the_starting_surface": {"r²SCAN+rVV10": -1.34, "RPBE": -0.92, "rev-vdW-DF2": -1.31}, "methods_on_its_sign": "they agree"}], "taking_off_an_atom": {"about": "The energy to take one atom of the surface into the gas, alone or with ligands from within 5 Å. PET-MAD-S ranked up to 12 unlike atoms that have enough within that reach, mostly with only their own and the nearest others, and DFT relaxed what the easiest of those left behind. That had no further search, so each value is an upper bound on its reaction's energy in this cell. A lone atom was taken from a modified site. Bonds and moves are net changes, since a like atom can drop into the hole. Only these products were tried.", "from_this_surface": [{"leaves_as": "AlI₂(g)", "its_unpaired_electrons_in_r²SCAN+rVV10": 1, "energy_eV": {"r²SCAN+rVV10": 2.23, "RPBE": 1.48, "rev-vdW-DF2": 2.08}, "methods_on_the_sign": "they agree", "bonds_cut": {"Al–I": 2}, "its_ligands": "It had 2 of its 2 ligands already.", "atoms_tried": 1, "largest_move_of_the_rest_Å": 0.3}, {"leaves_as": "AlI₃(g)", "its_unpaired_electrons_in_r²SCAN+rVV10": 0, "energy_eV": {"r²SCAN+rVV10": 1.21, "RPBE": 0.21, "rev-vdW-DF2": 1.18}, "methods_on_the_sign": "they agree", "bonds_cut": {"Al–I": 2}, "its_ligands": "It had 3 of its 3 ligands already.", "atoms_tried": 1, "largest_move_of_the_rest_Å": 0.26}, {"leaves_as": "AlI(g)", "its_unpaired_electrons_in_r²SCAN+rVV10": 0, "energy_eV": {"r²SCAN+rVV10": 2.43, "RPBE": 2.15, "rev-vdW-DF2": 2.01}, "methods_on_the_sign": "they agree", "bonds_cut": {"Al–I": 3}, "net_bonds_gained_by_the_rest": {"Al–I": 3}, "its_ligands": "It had 1 of its 1 ligand already.", "atoms_tried": 1, "largest_move_of_the_rest_Å": 3.18}], "from_the_starting_surface": [{"leaves_as": "Al(g)", "its_unpaired_electrons_in_r²SCAN+rVV10": 1, "energy_eV": {"r²SCAN+rVV10": 4.39, "RPBE": 3.73, "rev-vdW-DF2": 3.83}, "methods_on_the_sign": "they agree", "bonds_cut": {"Al–Al": 9}, "atoms_tried": 1, "largest_move_of_the_rest_Å": 0.04}]}, "the_modified_layer": {"about": "All in r²SCAN+rVV10, as means over each group. For the surface's own atoms, two numbers are the values before and after the modification. Bonds are judged by distance. A back bond joins two of the starting surface's atoms, other than H and terminal groups, and counts as broken once it's 25% longer or another atom has gone into it. ICOHP (more negative for a stronger covalent bond, and not a bond energy) and the bond order ICOBI come from our DFT code's own, still provisional projection, and compare only between bonds of the same elements. Bader's charges are left out where their basins are in doubt. Löwdin's depend on the projection, and show only trends.", "added_atoms": [{"atoms": "2 I, bonded to 1 Al", "height_over_those_Å": 1.22, "Bader_charge_e": -0.73, "Löwdin_charge_e": -0.15, "I–Al": {"length_Å": 2.489, "ICOHP_eV": -5.85, "ICOBI": 1.0}}, {"atoms": "2 I, bonded to 2 Al, with at least one of those over 0.6 Å above it", "height_over_those_Å": 0.77, "Bader_charge_e": -0.74, "Löwdin_charge_e": -0.02, "I–Al": {"length_Å": 2.786, "range_Å": [2.65, 2.92], "ICOHP_eV": -3.39, "ICOBI": 0.55}}, {"atoms": "2 I, bonded to 2 Al", "height_over_those_Å": 2.3, "Bader_charge_e": -0.72, "Löwdin_charge_e": 0.07, "I–Al": {"length_Å": 2.756, "ICOHP_eV": -3.18, "ICOBI": 0.54}}], "lowest_and_highest_added_atom_over_the_starting_top_Å": [2.23, 5.97], "mean_distance_to_the_nearest_like_added_atom_Å": {"I": 4.08}, "the_surface's_atoms": [{"atoms": "6 Al, bonded to 1 I of the added atoms", "rise_Å": 0.04, "Bader_charge_e": [0.01, 0.36], "change_of_Löwdin_charge_e": 0.03, "back_bonds_an_atom": {"before": 9.0, "kept": 8.3, "broken": 0.7}, "kept_back_bonds": {"to": "Al", "length_Å": [2.834, 2.849], "ICOHP_eV": [-1.95, -1.91], "ICOBI": [0.302, 0.287]}}, {"atoms": "1 lifted Al, bonded to 4 I of the added atoms", "rise_Å": 4.45, "Bader_charge_e": [0.01, 2.19], "change_of_Löwdin_charge_e": 0.32, "back_bonds_an_atom": {"before": 9.0, "kept": 0.0, "broken": 9.0}}], "broken_back_bonds_in_the_cell": 9}, "levels_eV": {"work_function_before_and_after": {"r²SCAN+rVV10": [4.19, 5.39], "RPBE": [4.02, 5.21], "rev-vdW-DF2": [4.24, 5.42]}, "its_change": {"r²SCAN+rVV10": 1.2, "RPBE": 1.19, "rev-vdW-DF2": 1.18}}, "other_structures": {"others_that_r²SCAN+rVV10_relaxed_to_within_0.01_to_0.2_eV_a_cell": 3, "some_with_other_sites_or_bonds (which needn't be the next lowest)": [{"r²SCAN+rVV10_energy_above_this_one_eV_a_cell": 0.11, "added_atoms": "4 I bonded to 2 Al; 2 I bonded to 1 Al. Broken bonds of the surface's own: 9. New ones: 1."}]}, "structure": {"about": "Relaxed in r²SCAN+rVV10, in Cartesian Å, and without its 36 deepest atoms.", "cell": [[9.77, 0.0, 0.0], [-4.885, 8.461, 0.0], [0.0, 0.0, 29.0]], "added": ["I 3.80 7.28 17.27", "I -2.29 5.10 16.64", "I 4.15 4.46 14.36", "I -3.37 8.34 14.35", "I 0.56 6.64 13.63", "I 7.51 1.74 13.53"], "others": ["Al 5.49 6.28 15.74", "Al 4.06 4.31 11.44", "Al -3.21 8.45 11.43", "Al 1.64 5.63 11.29", "Al 6.43 2.89 11.29", "Al -0.84 7.06 11.28", "Al -0.73 1.38 11.28", "Al 1.62 2.86 11.23", "Al 4.02 1.49 11.21", "Al -3.21 5.65 11.19", "Al 4.14 7.06 11.16", "Al -0.82 4.21 11.12", "Al 0.82 7.07 9.06", "Al 5.71 1.40 9.00", "Al 8.12 0.02 8.97", "Al 8.12 2.79 8.96", "Al 3.25 2.84 8.93", "Al -1.63 8.46 8.91", "Al 3.25 5.64 8.91", "Al 0.83 1.42 8.90", "Al -4.05 7.06 8.90", "Al 5.69 4.25 8.89", "Al 0.82 4.24 8.87", "Al -1.62 5.65 8.86"]}, "run_times": ["r²SCAN+rVV10 relaxation of the starting surface in our DFT code, with other functionals' single points (60 atoms): 284 s on 16 vCPUs (AMD EPYC).", "r²SCAN+rVV10 relaxations of a gas in our DFT code, with other functionals' single points, 8 runs (1 to 4 atoms): 29 to 2,811 s each on 8 vCPUs (AMD EPYC, Intel Xeon).", "relaxations with the treatment undone, on the learned potential PET-MAD-S (1.6): 22 s on 32 vCPUs (AMD EPYC 9755).", "r²SCAN+rVV10 relaxations of the surfaces that products leave behind, in our DFT code, with other functionals' single points, 3 runs (59 to 64 atoms): 225 to 982 s each on 32 vCPUs (AMD EPYC 9755, Intel Xeon, Intel Xeon 6975P-C).", "basin hopping on the learned potentials PET-MAD-XS and PET-MAD-S (1.6), 3 runs (66 atoms): 866 to 1,019 s each on 16 vCPUs (AMD EPYC).", "random changes to structures, with no calculation: 5 s on 4 vCPUs (AMD EPYC).", "relaxations with a learned potential, and not DFT, 5 runs (66 atoms): 1 to 18 s each on one shared H100.", "r²SCAN+rVV10 relaxations of a coverage's candidates in our DFT code, with other functionals' single points (66 atoms): 2,808 s on 32 vCPUs (Intel Xeon)."]}